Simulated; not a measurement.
{"material": "WSTe on PtSTe", "family": "stacked monolayers of transition-metal dichalcogenides", "design": {"first": "PtSTe", "second": "WSTe"}, "what": "The band offsets of one monolayer on another. The barrier for an electron is the second sheet's conduction edge less the first's, and for a hole the first's valence edge less the second's. Where a sheet's two faces are of different elements, the one named last faces the other sheet. A polar sheet's free structure may be given either way up. No sheet's stability was tested. Structures are Cartesian, in Å.", "method": "Each free sheet is relaxed in r²SCAN+rVV10 within its structure type, after a rough relaxation in PBEsol. Its band edges against the vacuum are HSE06's, with r²SCAN's shift by spin–orbit coupling. A slightly strained common cell, relaxed in r²SCAN+rVV10, adds the dipole that joining makes. It stands for a twisted or incommensurate stack, on which the spacing and binding depend. The sheets' mixing of states and screening of each other are left out, as are excitons, and an alloy is one ordered cell. All is in VASP, without spin polarisation.", "check_against_measurements": {"summary": "Five measured barriers for electrons, all between dichalcogenides of Mo, W or Pt, were missed by 0.07 eV on average, and the difference between two that share a sheet by 0.13 eV, against 0.29 for predicting no change. Three are differences of excitons' energies that neglect their binding, so are probably too small (Baranowski 2017, Catanzaro 2023, Zhao 2024), one is converted from a valence offset (Li 2021, with Goryca 2019's gaps), and the only one from tunnelling spectra was missed by 0.26 eV (Zhang 2025). No polar sheet, no sheet of Zr, Hf or Pd, and no gap or binding energy was checked.", "properties": {"barrier for electrons": {"bar": "missed, with only five measured junctions and four independent changes, where it asks for six of each (their error in a change was 0.13 eV, against 0.29 for predicting none)", "least_change_taken_as_resolved": "0.3 eV"}}, "failed": {"barrier for holes": "an error in a change of 1.12 eV, against a bar of 0.35 and 1.07 for predicting no change, mostly through three doubtful measurements among nine"}}, "caution": "Some of these results are doubtful; see the notes after them.", "first": {"name": "PtSTe", "formula": "PtTeS", "structure_type": "octahedra, like CdI₂", "edges_against_the_facing_vacuum_eV": {"r2SCAN": {"valence": -4.989, "conduction": -3.911}, "HSE06": {"valence": -5.158, "conduction": -3.717}, "HSE06_with_spin_orbit_shift": {"valence": -4.976, "conduction": -3.746}}, "edges_in_this_cell's_zone": ["Γ", "K"], "gap_eV": 1.23, "least_direct_gap_eV": 1.786, "vacuum_rise_from_far_to_facing_side_eV": -1.621, "before_relaxing": {"symbols": ["S", "Pt", "Te"], "cell": [[3.4463, 0.0, 0.0], [-1.72315, 2.984583, 0.0], [0.0, 0.0, 17.243592]], "positions": [[-0.0, 1.989722, 7.0], [0.0, 0.0, 8.359818], [1.72315, 0.994861, 10.243592]]}, "relaxed": {"symbols": ["S", "Pt", "Te"], "cell": [[3.755893, 0.0, 0.0], [-1.877947, 3.252699, 0.0], [0.0, 0.0, 16.6527]], "positions": [[-0.0, 2.168466, 7.0], [-0.0, 0.0, 8.208981], [1.877947, 1.084233, 9.6527]]}}, "second": {"name": "WSTe", "formula": "WTeS", "structure_type": "trigonal prisms, like MoS₂", "edges_against_the_facing_vacuum_eV": {"r2SCAN": {"valence": -4.419, "conduction": -3.064}, "HSE06": {"valence": -4.64, "conduction": -2.903}, "HSE06_with_spin_orbit_shift": {"valence": -4.597, "conduction": -2.948}}, "edges_in_this_cell's_zone": ["0.06 Å⁻¹ from Γ", "K"], "gap_eV": 1.649, "least_direct_gap_eV": 1.746, "vacuum_rise_from_far_to_facing_side_eV": -1.481, "before_relaxing": {"symbols": ["S", "W", "Te"], "cell": [[3.1702, 0.0, 0.0], [-1.5851, 2.745474, 0.0], [0.0, 0.0, 17.635568]], "positions": [[0.0, 1.830316, 7.0], [0.0, 0.0, 8.583144], [0.0, 1.830316, 10.635568]]}, "relaxed": {"symbols": ["S", "W", "Te"], "cell": [[3.349885, 0.0, 0.0], [-1.674943, 2.901086, 0.0], [0.0, 0.0, 17.371237]], "positions": [[-0.0, 1.934057, 7.0], [-0.0, 0.0, 8.476005], [-0.0, 1.934057, 10.371237]]}}, "alignment": "type II, with electrons in PtSTe and holes in WSTe, 0.97 eV apart", "barriers_from_first_into_second_eV": {"electron": 0.683, "hole": -0.264}, "stack": {"principal_strains": [[0.015, 0.015], [-0.0144, -0.0144]], "spacing_A": 3.997, "rigid_binding_meV_per_A2": 16.26, "rise_of_second_sheet_by_the_dipole_eV": -0.115, "before_relaxing": {"symbols": ["S", "Pt", "Te", "S", "Pt", "Te", "S", "Pt", "Te", "S", "W", "Te", "S", "W", "Te", "S", "W", "Te", "S", "W", "Te"], "cell": [[6.6033, 0.0, 0.0], [-3.30165, 5.718625, 0.0], [0.0, 0.0, 23.605937]], "positions": [[2.2011, 3.812416, 7.0], [0.0, 3.812416, 8.208981], [1.10055, 1.906208, 9.6527], [2.2011, -0.0, 7.0], [0.0, 0.0, 8.208981], [-2.2011, 3.812416, 9.6527], [-1.10055, 1.906208, 7.0], [3.30165, 1.906208, 8.208981], [4.4022, -1e-06, 9.6527], [0.31, 2.076208, 16.605937], [-1.340825, 3.029312, 15.129932], [0.31, 2.076208, 13.2347], [3.61165, 2.076208, 16.605937], [1.960825, 3.029312, 15.129932], [3.61165, 2.076208, 13.2347], [-1.340825, 4.93552, 16.605937], [0.31, 0.17, 15.129932], [-1.340825, 4.93552, 13.2347], [1.960825, 4.93552, 16.605937], [3.61165, 0.17, 15.129932], [1.960825, 4.93552, 13.2347]]}, "relaxed": {"symbols": ["S", "Pt", "Te", "S", "Pt", "Te", "S", "Pt", "Te", "S", "W", "Te", "S", "W", "Te", "S", "W", "Te", "S", "W", "Te"], "cell": [[6.6033, 0.0, 0.0], [-3.30165, 5.718625, 0.0], [0.0, 0.0, 24.00829]], "positions": [[2.200474, 3.813494, 7.0], [-0.000204, 3.812528, 8.192059], [1.106288, 1.906552, 9.595686], [2.200139, -0.000973, 7.000169], [-0.0002, -0.000437, 8.193419], [4.40081, 3.80817, 9.59986], [5.504231, 1.905877, 7.000005], [3.301971, 1.906168, 8.187107], [1.096237, 5.722315, 9.599117], [0.309536, 2.076345, 17.00829], [-1.342761, 3.030546, 15.514047], [0.305883, 2.077345, 13.599242], [3.611825, 2.075442, 17.006957], [1.960608, 3.028718, 15.514275], [3.610838, 2.075575, 13.590722], [-1.33943, 4.935895, 17.008031], [0.310241, 0.169941, 15.51534], [-1.3391, 4.938373, 13.59403], [1.961417, 4.934828, 17.007863], [3.612296, 0.17017, 15.51316], [1.963751, 4.933159, 13.59585]]}}, "notes_on_the_results": {"warnings": ["One barrier is too near zero for this method to settle the type of alignment."]}, "run_times": ["r²SCAN+rVV10 relaxation of a free sheet in VASP, on 8×8 k-points (3 atoms): 341 s on 16 vCPUs (Intel Xeon).", "r²SCAN and HSE06 bands of a free sheet in VASP, on 12×12 k-points (3 atoms): 122 s on 16 vCPUs (AMD EPYC).", "r²SCAN bands of a free sheet with spin–orbit coupling in VASP, on 24×24 k-points (3 atoms): 206 s on 16 vCPUs (Intel Xeon).", "r²SCAN+rVV10 relaxation of a free sheet in VASP, on 10×10 k-points (3 atoms): 247 s on 16 vCPUs (Intel Xeon).", "r²SCAN and HSE06 bands of a free sheet in VASP, on 18×18 k-points (3 atoms): 421 s on 16 vCPUs (AMD EPYC).", "r²SCAN bands of a free sheet with spin–orbit coupling in VASP, on 36×36 k-points (3 atoms): 406 s on 16 vCPUs (Intel Xeon).", "r²SCAN+rVV10 search for the stack's spacing in VASP, on 4×4 k-points (21 atoms): 1,797 s on 16 vCPUs (Intel Xeon).", "r²SCAN+rVV10 relaxation of the stack in VASP, on 4×4 k-points (21 atoms): 538 s on 16 vCPUs (AMD EPYC).", "r²SCAN+rVV10 energy and dipole of the stack in VASP, on 4×4 k-points (21 atoms): 198 s on 16 vCPUs (AMD EPYC).", "r²SCAN+rVV10 energy and dipole of the stack's lower sheet in VASP, on 4×4 k-points (9 atoms): 115 s on 16 vCPUs (Intel Xeon).", "r²SCAN+rVV10 energy and dipole of the stack's upper sheet in VASP, on 4×4 k-points (12 atoms): 210 s on 16 vCPUs (Intel Xeon)."]}